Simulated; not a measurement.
{"title": "Electromigration: the electrons' wind on W as it jumps into a vacancy of W5Si3", "method": "Plane-wave PAW DFT, at 570 eV with a Fermi–Dirac smearing of 0.1 eV and no spin–orbit coupling, in a cell of 128 sites at the cold lattice. r²SCAN relaxed this named jump's ends, from shaken starts, and its path, by a nudged elastic band of five images that also tried three routes to the side, and searched its start and top for lower electronic states. Other routes through the crystal weren't searched here. On a spline through that band, and with no further relaxation, 11 images (half of them by symmetry) gave self-consistent Hamiltonians on 4×4×4 k-points, which the program projected on s, p and d orbitals on 2×2×2. The highest energy is that of a parabola through the top three. The wind is from our own script, and not from that program. It sets each Hamiltonian into the infinite crystal, solves for the scattered waves at the Fermi level (broadened by 0.06 eV) to all orders, fills them as a current would with one relaxation time for all, and sums their work on the atom and its yielding neighbours. Between images it interpolates the Hamiltonians by a cubic, and takes more points of that wherever the force peaks. PBEsol, RPBE and LAK take the same path, scaled to each one's own volume of the crystal, and start from the same spin state. This is a jump in the bulk, whereas atoms in a thin line mostly move along its boundaries and faces. LAK's energies aren't given.", "our tests": "From cells of 64 sites to ones of 108 or 125, r²SCAN's K changed by 1 to 11% for the own atoms of Al, Cu and Mo, by 9 µΩ·cm (over half of a value near zero) for Rh's, and by 40% for Ni in NiAl. From about 100 sites to twice as many, it changed by 7% for that jump and by 4% for one of Al in CuAl2. Twice as many images changed it by 2% or less for Mn in Cu and Nb in Al3Nb, by 3 and 12 µΩ·cm (17% and nearly all, of values near zero) for Ir in IrAl and Rh in RhSi, and by 6 to 48% for Co in Cu, Rh, Ir, W and Co2Si, whose electronic state seems to switch on the way. A band of 11 images changed it by at most 5% in five crooked jumps, and twice the broadening raised Mo's by 11%. On unrelaxed jumps in PBEsol, a rough second route through the program's own linear response gave the force at the top within about 15% in Cu and Al and 35% in Mo. The single relaxation time is untested, and matters most where electrons and holes nearly cancel.", "lab check": "This method missed its lab check. Against 14 firmly measured effective charges times resistivities, nearly all in noble or simple metals, the main method had the wrong sign in 1 (sodium, whose cold cell distorted), and erred by a factor of 1.7 on average, with a wrong sign counted as tenfold. Against 14 less certain ones it had the wrong sign in 4, and the factor was 3.3. In transition metals its sign was wrong in 3 of 4. Most measurements include the direct force, and laboratories differ severalfold. We found none for Ru, Mo, Rh, Ir, W or a compound.", "host": {"formula": "W5Si3", "structure": "W5Si3 type", "space group": "I4/mcm (140)", "a, b and c in r²SCAN, Å": [9.617, 9.617, 4.944]}, "jump": {"sites": "from the W site 16k to another", "length, Å": 2.87, "in units of a, b and c": [0.15, 0.0, -0.5], "its path, in r²SCAN": "With its copies this jump leads only along chains. By itself it then carries matter only that way, so K along the jump needn't be that of the drift."}, "result": {"about": "K is the current's work over the whole jump, divided by the jump's length, the charge e and the current density. It's negative where the atom is pushed along the electrons' flow, towards the anode, and K over the metal's resistivity is the wind's part of this jump's effective charge Z*. The field's direct force isn't in it. An element's measured Z* combines all the jumps that carry it through the crystal, and a solute's also has the flow of vacancies around it.", "the wind's coefficient K, in µΩ·cm, for a current along the jump": {"r²SCAN": -250, "PBEsol": -263, "RPBE": -277, "LAK": -262}, "K with the Fermi level 0.05 eV lower and higher, in r²SCAN": [-244, -254], "direction": "As calculated, with the current along the jump, the wind pushes it along the electrons' flow in each method, and their range is 10% of their mean. K's real sign may be the opposite, since this method often had the wrong sign against the few, uncertain measurements in transition metals.", "K for other currents, over the jump's length in their direction, in r²SCAN": {"along c": -333, "across c": -8}, "the size of its mean force at 10 MA/cm², in r²SCAN, eV/µm": 0.25, "the highest energy over the start, with no current, eV": {"r²SCAN": 3.45, "PBEsol": 3.32, "RPBE": 3.16}, "rates": {"about": "The common logarithm of (kT/h) exp(−E/kT), per second, for this jump once the vacancy is there, with the highest energy as E. The prefactor is assumed, so it may be a power of ten or two off. In our tests, larger cells changed such barriers by up to 7%, or by up to about 2.5 powers of ten at 105 °C.", "105 °C": {"r²SCAN": -33.1, "PBEsol": -31.4, "RPBE": -29.2}, "400 °C": {"r²SCAN": -12.7, "PBEsol": -11.7, "RPBE": -10.5}}}, "along the path, in r²SCAN": {"the atom's progress along the jump at each image, Å": [-0.05, 0.18, 0.45, 0.76, 1.1, 1.43, 1.77, 2.11, 2.42, 2.69, 2.92], "energy at each image, eV": [0.0, 0.35, 1.15, 2.16, 3.11, 3.45, 3.11, 2.16, 1.15, 0.35, 0.0], "K in each stretch between images, µΩ·cm": [-77, -197, -193, -418, -258, -258, -418, -193, -198, -76], "its nearest atoms in r²SCAN, Å": {"at the start": ["1 Si at 2.52", "1 Si at 2.54", "1 Si at 2.55", "1 Si at 2.56", "1 W at 2.73", "1 Si at 2.75", "1 Si at 2.80", "1 W at 2.84", "1 W at 3.00"], "at the top": ["2 Si at 2.40", "1 Si at 2.48", "1 W at 2.54"]}, "the whole defect's resistivity, µΩ·cm per at.%": {"by our script, with Ziman's formula, along the jump": {"at the start": 44.6, "at the middle image": 78.8}}}, "series": ["The electrons' wind on the host atoms in conductors for wiring"], "structures, in r²SCAN": {"crystal": {"primitive vectors, Å": [[0.0, 0.0, -4.9441], [4.8084, -4.8084, -2.472], [-4.8084, -4.8084, 2.472]], "atoms, Å": ["Si 0 0 -3.7081", "Si 0 0 -1.236", "Si -1.6153 -6.4236 -2.472", "Si 1.6153 -6.4236 -4.9441", "Si -1.6153 -3.1931 0", "Si 1.6153 -3.1931 -2.472", "W -0.7242 -7.4662 0", "W 0.7242 -2.1505 -4.9441", "W 0 -4.8084 -1.236", "W 0 -4.8084 -3.7081", "W -2.6578 -4.0842 -2.472", "W 2.6578 -5.5325 -2.472", "W -0.7242 -2.1505 -2.472", "W -2.6578 -5.5325 0", "W 2.6578 -4.0842 -4.9441", "W 0.7242 -7.4662 -2.472"], "supercell, in primitive vectors": [[1, -2, 0], [1, 0, 2], [-2, 1, 1]]}, "the jump's two sites, Å": [[-0.7242, -7.4662, 0.0], [0.7242, -7.4662, -2.472]], "the atom and its nearest at the start, from its first site": ["W -0.005 0.002 0.06", "Si -2.469 -0.531 -0.014", "Si 2.318 1.023 -0.08", "Si 0.769 -2.032 -1.266", "Si 0.718 -2.15 1.235", "W -1.932 1.938 0.007", "Si -0.887 1.039 2.453", "Si -0.705 0.962 -2.473", "W 1.462 0 2.496", "W 0.737 2.664 1.241", "W 0.759 2.656 -1.237", "W -1.432 -1.423 2.49", "W -1.408 -2.86 -0.014", "W -1.402 -1.401 -2.472", "W 2.872 -1.451 0.029", "W -3.359 0.506 2.476", "W -3.314 0.521 -2.472", "Si 0.724 -2.15 3.708", "Si 0.769 -2.033 -3.679", "Si -0.884 4.264 -0.007", "W 1.433 -4.286 -0.012"], "the atom and its nearest at the top, from its first site": ["W 0.725 0.325 -1.235", "Si 2.466 1.088 0.225", "Si -1.017 1.087 -2.696", "Si 0.724 -2.153 -1.236", "W 0.723 2.86 -1.236", "W 2.856 -1.417 -0.009", "W -1.408 -1.416 -2.463", "W 3.257 1.904 -2.414", "W -1.81 1.904 -0.059", "W 0.698 2.616 1.218", "W 0.75 2.617 -3.69", "Si 3.775 -0.529 -2.472", "Si 0.673 -2.05 1.199", "Si -2.327 -0.529 -0.001", "Si 0.776 -2.05 -3.672", "W 1.443 -0.029 2.536", "W 0.005 -0.029 -5.01", "W -1.425 -2.884 -0.006", "W 2.873 -2.884 -2.466", "Si 2.317 1.011 -4.901", "Si -0.869 1.011 2.432"]}, "run_times": ["r²SCAN relaxation of the perfect crystal (16 atoms): 97 s on 8 vCPUs (Intel Xeon).", "r²SCAN relaxations and nudged elastic band in the DFT code (127 atoms): 4,161 s on 16 vCPUs (AMD EPYC).", "r²SCAN single points along a jump, with their models in local orbitals, in the DFT code (127 atoms): 5,030 s on 32 vCPUs (AMD EPYC 9755).", "PBEsol stresses of the perfect crystal, for its volume, in the DFT code (16 atoms): 224 s on 8 vCPUs (Intel Xeon).", "PBEsol single points along a jump, with their models in local orbitals, in the DFT code (127 atoms): 2,049 s on 32 vCPUs (AMD EPYC).", "RPBE stresses of the perfect crystal, for its volume, in the DFT code (16 atoms): 224 s on 8 vCPUs (Intel Xeon).", "RPBE single points along a jump, with their models in local orbitals, in the DFT code (127 atoms): 2,247 s on 32 vCPUs (AMD EPYC).", "LAK stresses of the perfect crystal, for its volume, in the DFT code (16 atoms): 201 s on 8 vCPUs (AMD EPYC).", "LAK single points along a jump, with their models in local orbitals, in the DFT code (127 atoms): 2,906 s on 32 vCPUs (AMD EPYC).", "r²SCAN residual resistivity in the DFT code (127 atoms): 1,073 s on 16 vCPUs (Intel Xeon)."]}